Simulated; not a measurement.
{"formula": "Mg4Ag3Sn", "space_group": "R-3m", "property": "orbital make-up of the electronic states", "method": {"name": "r²SCAN, with Löwdin's projections of the states", "program": "our DFT code", "known_error": "In our tests on 61 crystals, our DFT code and VASP agreed within 0.05 eV on a centre and 1 point on a share nine times in ten, but another choice of orbitals often changes a share by 10 to 60% of itself, and typically moves a centre by 0.1 eV, or by 0.3 for an early metal's d and 0.7 for a metal's p."}, "notes": ["Our DFT code projects the states on free atoms' orbitals, made orthogonal by Löwdin's method, and our own script averages over energy, so counts and shares are approximate.", "A shell's centre is the mean energy of the middle 80% of its filled states, over all its element's atoms, and its marks are the means around their 10% and 90% points. Its count includes its share of the bonds, so a formally empty shell has one too.", "Energies are from the Fermi level, and states are counted down to −12 eV, or −17 for Sn 5s and Sn 5p. A shell may have gaps between its marks, so its centre is a mean and needn't be a level. Weight in a distant band can pull a mark far out, and the centre too.", "Densities of states are of both spins, and are converged to about 5%, except beside narrow peaks and in dips. Those at the Fermi level are averaged over about 0.1 eV, so beside a steep edge they take in its tail.", "These states are calculated without spin–orbit coupling, which would split Sn 5p."], "caution": "Some of these results are doubtful; see the notes after them.", "values": {"filled_shells": {"Ag 4d": {"electrons_per_atom": 9.9, "centre_eV": -5.46, "lower_mark_eV": -6.0, "upper_mark_eV": -4.8}, "Sn 5s": {"electrons_per_atom": 1.8, "centre_eV": -7.69, "lower_mark_eV": -9.3, "upper_mark_eV": -2.9}, "Sn 5p": {"electrons_per_atom": 4.1, "centre_eV": -3.01, "lower_mark_eV": -5.9, "upper_mark_eV": -0.9}}, "states_at_the_fermi_level_per_eV_per_atom": 0.29, "mean_states_per_eV_per_atom_in_ranges_from_the_fermi_level": {"−1.5 to 0 eV": 0.28, "−0.3 to 0 eV": 0.26, "0 to 0.3 eV": 0.29, "0 to 1.5 eV": 0.3}, "shares_at_the_fermi_level_percent": {"Sn 5p": 15, "Ag 4d": 4, "Sn 5s": 3, "the rest": 79}, "states_at_the_fermi_level_per_eV_per_atom_of_its_element": {"Ag 4d": 0.027, "Sn 5s": 0.064, "Sn 5p": 0.34}}, "structure": {"cell": {"a": 4.753, "c": 23.711}, "sites": [["Mg", "6c", 0, 0, 0.1188], ["Mg", "6c", 0, 0, 0.3716], ["Ag", "3a", 0, 0, 0], ["Ag", "6c", 0, 0, 0.254], ["Sn", "3b", 0, 0, 0.5]], "relaxed_in": "r²SCAN", "starting_structure": "a calculated one from the Alexandria database"}, "ground_state": {"method": "r²SCAN", "program": "our DFT code", "energy_above_hull_meV_per_atom": 45, "magnetic_order": "none"}, "notes_on_the_results": {"notes": ["Within 1.5 eV of the Fermi level the density of states, per eV and atom and averaged over about 0.1 eV, is highest (0.36) at +1.40 eV. Within 1.5 eV of the Fermi level it is lowest (0.22) at −0.35 eV.", "The rest of the states lies in shells that aren't named, such as most elements' outer s, or in no orbital, as between the atoms. At the Fermi level it is so large that the named shells are a poor description. Most metals' empty p shells aren't projected on, so their neighbours' counts and shares take in part of that weight."]}, "run_times": {"this_property": ["Our DFT code, r²SCAN single point with density of states (8 atoms, 9×9×9 k-mesh, 16×16×16 k-mesh for the density of states): 22 s on 16 vCPUs (AMD EPYC)."]}}